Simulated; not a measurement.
{"material": "amorphous Nb₀.₈Si₀.₂O₁.₇₅N₀.₄₄ on 4H-SiC", "family": "amorphous insulators on GaN and silicon carbide", "design": {"channel": "4H-SiC", "host": "Nb", "guest": "Si", "share": 0.2, "nitrogen": 0.2}, "what": "one periodic stack of amorphous Nb₀.₈Si₀.₂O₁.₇₅N₀.₄₄ and 4H-SiC(0001), with two interfaces", "formula": "Nb24C120H24N16O60Si126", "method": "Quenched from the melt with the learned potential PET-MAD, and partly relaxed in r²SCAN with the channel's inner planes held. The barriers use this stack's line-up, HSE06 edges for the channel, and dielectric-dependent PBE0 edges for the vibrating glass. The channel is two mirrored halves, whose backs are capped with hydrogen and face each other across a gap.", "check_against_measurements": {"summary": "Barriers for holes were compared with 18 photoemission values from three groups, mostly of simple oxides on GaN. A change of insulator within one group's values was 0.63 eV off, against 1.03 eV for predicting no change, but among the metal oxides alone it was hardly better than predicting no change. Barriers for electrons failed the same check (1.6 eV off, no better than no change), and oxynitrides, the interface's own dipole and the other properties are unchecked.", "properties": {"barrier for holes": {"bar": "missed, with an error in a change of 0.63 eV, where 0.5 was allowed and predicting no change gives 1.03", "least_change_taken_as_resolved": "0.65 eV"}}, "failed": {"barrier for electrons": "an error in a change of 1.63 eV, against a bar of 0.50 and 1.60 for predicting no change"}}, "known_limit": "Against 12 measured cases on GaN and SiC, ten of this method's conduction edges were within about 0.8 eV, as often high as low. MgO's was about 3 eV too low, and that of an oxide of Al and Ti 1.5 eV too high. So a change in the barrier for electrons between insulators was no better than predicting none.", "caveats": ["By our own rule, a cell is partly crystallised if its cations' strongest Bragg peak is over half a perfect crystal's. Glassy ones have 0.15 to 0.4 of it, and some lie between.", "The hybrid's gaps of these glasses can miss those of real films by about 2 eV either way. Silica's is 9.9 eV against a measured 8.9 (Afanas'ev and Stesmans, 2000), and MgO's barriers on GaN are 2.3 eV for holes and 0.1 for electrons, against a measured 1.2 and 2.8 (Supardan and colleagues, 2019)."], "quench_ps": 13.8, "partly_crystallised": false, "strongest_bragg_peak_of_the_cations": 0.292, "barriers_ev": {"electrons": -0.074, "holes": 0.959}, "r2scan_gap_at_one_k_point_ev": 1.747, "largest_force_left_ev_angstrom": 0.207, "structure_from_learned_potential": {"lattice_angstrom": [[9.228, 5.328, 0.0], [-9.228, 5.328, 0.0], [0.0, 0.0, 45.349]], "sites_fractional": [["Si", 0.9997, 0.5042, 0.6034], ["Si", 0.1741, 0.8417, 0.6067], ["Si", 0.9978, 0.9965, 0.6069], ["Si", 0.1669, 0.3382, 0.606], ["Si", 0.3311, 0.666, 0.6045], ["Si", 0.3362, 0.1718, 0.6031], ["Si", 0.5023, 0.5037, 0.604], ["Si", 0.6643, 0.8322, 0.6041], ["Si", 0.5024, 0.0038, 0.6051], ["Si", 0.6689, 0.3337, 0.603], ["Si", 0.8336, 0.6653, 0.6039], ["Si", 0.8331, 0.1676, 0.6043], ["C", 0.1678, 0.6715, 0.5912], ["C", 0.3365, 0.0043, 0.5904], ["C", 0.1644, 0.1678, 0.5926], ["C", 0.3336, 0.5008, 0.5906], ["C", 0.4982, 0.8344, 0.5913], ["C", 0.5021, 0.3371, 0.5902], ["C", 0.6691, 0.6686, 0.5902], ["C", 0.8339, 0.9999, 0.5916], ["C", 0.6672, 0.1662, 0.5897], ["C", 0.8337, 0.5016, 0.589], ["C", 0.0025, 0.8339, 0.5921], ["C", 0.0007, 0.3359, 0.5911], ["Si", 0.1669, 0.6681, 0.5492], ["Si", 0.3339, 0.0004, 0.5489], ["Si", 0.1656, 0.1666, 0.5496], ["Si", 0.3331, 0.4999, 0.549], ["Si", 0.4994, 0.8337, 0.5492], ["Si", 0.5004, 0.334, 0.5486], ["Si", 0.6672, 0.6669, 0.5486], ["Si", 0.8337, 0.9998, 0.5493], ["Si", 0.6664, 0.1662, 0.5486], ["Si", 0.8334, 0.5004, 0.5481], ["Si", 0.0007, 0.8335, 0.5496], ["Si", 0.0002, 0.3338, 0.5491], ["C", 0.1667, 0.5, 0.535], ["C", 0.3333, 0.8333, 0.535], ["C", 0.1667, 1.0, 0.535], ["C", 0.3333, 0.3333, 0.535], ["C", 0.5, 0.6667, 0.535], ["C", 0.5, 0.1667, 0.535], ["C", 0.6667, 0.5, 0.535], ["C", 0.8333, 0.8333, 0.535], ["C", 0.6667, 1.0, 0.535], ["C", 0.8333, 0.3333, 0.535], ["C", 0.0, 0.6667, 0.535], ["C", 0.0, 0.1667, 0.535], ["Si", 0.1667, 0.5, 0.4933], ["Si", 0.3333, 0.8333, 0.4933], ["Si", 0.1667, 1.0, 0.4933], ["Si", 0.3333, 0.3333, 0.4933], ["Si", 0.5, 0.6667, 0.4933], ["Si", 0.5, 0.1667, 0.4933], ["Si", 0.6667, 0.5, 0.4933], ["Si", 0.8333, 0.8333, 0.4933], ["Si", 0.6667, 1.0, 0.4933], ["Si", 0.8333, 0.3333, 0.4933], ["Si", 0.0, 0.6667, 0.4933], ["Si", 0.0, 0.1667, 0.4933], ["C", 0.1667, 0.6667, 0.4793], ["C", 0.3333, 0.0, 0.4793], ["C", 0.1667, 0.1667, 0.4793], ["C", 0.3333, 0.5, 0.4793], ["C", 0.5, 0.8333, 0.4793], ["C", 0.5, 0.3333, 0.4793], ["C", 0.6667, 0.6667, 0.4793], ["C", 0.8333, 0.0, 0.4793], ["C", 0.6667, 0.1667, 0.4793], ["C", 0.8333, 0.5, 0.4793], ["C", 0.0, 0.8333, 0.4793], ["C", 0.0, 0.3333, 0.4793], ["Si", 0.1667, 0.6667, 0.4377], ["Si", 0.3333, 0.0, 0.4377], ["Si", 0.1667, 0.1667, 0.4377], ["Si", 0.3333, 0.5, 0.4377], ["Si", 0.5, 0.8333, 0.4377], ["Si", 0.5, 0.3333, 0.4377], ["Si", 0.6667, 0.6667, 0.4377], ["Si", 0.8333, 0.0, 0.4377], ["Si", 0.6667, 0.1667, 0.4377], ["Si", 0.8333, 0.5, 0.4377], ["Si", 0.0, 0.8333, 0.4377], ["Si", 0.0, 0.3333, 0.4377], ["C", 1.0, 0.5, 0.424], ["C", 0.1667, 0.8333, 0.424], ["C", 0.0, 0.0, 0.424], ["C", 0.1667, 0.3333, 0.424], ["C", 0.3333, 0.6667, 0.424], ["C", 0.3333, 0.1667, 0.424], ["C", 0.5, 0.5, 0.424], ["C", 0.6667, 0.8333, 0.424], ["C", 0.5, 1.0, 0.424], ["C", 0.6667, 0.3333, 0.424], ["C", 0.8333, 0.6667, 0.424], ["C", 0.8333, 0.1667, 0.424], ["Si", 1.0, 0.5, 0.3822], ["Si", 0.1667, 0.8333, 0.3822], ["Si", 0.0, 0.0, 0.3822], ["Si", 0.1667, 0.3333, 0.3822], ["Si", 0.3333, 0.6667, 0.3822], ["Si", 0.3333, 0.1667, 0.3822], ["Si", 0.5, 0.5, 0.3822], ["Si", 0.6667, 0.8333, 0.3822], ["Si", 0.5, 1.0, 0.3822], ["Si", 0.6667, 0.3333, 0.3822], ["Si", 0.8333, 0.6667, 0.3822], ["Si", 0.8333, 0.1667, 0.3822], ["C", 0.1667, 0.6667, 0.3683], ["C", 0.3333, 0.0, 0.3683], ["C", 0.1667, 0.1667, 0.3683], ["C", 0.3333, 0.5, 0.3683], ["C", 0.5, 0.8333, 0.3683], ["C", 0.5, 0.3333, 0.3683], ["C", 0.6667, 0.6667, 0.3683], ["C", 0.8333, 0.0, 0.3683], ["C", 0.6667, 0.1667, 0.3683], ["C", 0.8333, 0.5, 0.3683], ["C", 0.0, 0.8333, 0.3683], ["C", 0.0, 0.3333, 0.3683], ["H", 0.1667, 0.6667, 0.3447], ["H", 0.3333, 0.0, 0.3447], ["H", 0.1667, 0.1667, 0.3447], ["H", 0.3333, 0.5, 0.3447], ["H", 0.5, 0.8333, 0.3447], ["H", 0.5, 0.3333, 0.3447], ["H", 0.6667, 0.6667, 0.3447], ["H", 0.8333, 0.0, 0.3447], ["H", 0.6667, 0.1667, 0.3447], ["H", 0.8333, 0.5, 0.3447], ["H", 0.0, 0.8333, 0.3447], ["H", 0.0, 0.3333, 0.3447], ["Si", 0.9971, 0.495, 0.9992], ["Si", 0.1641, 0.8363, 0.0019], ["Si", 0.002, 0.006, 0.0006], ["Si", 0.162, 0.3379, 0.0028], ["Si", 0.3303, 0.6713, 0.9973], ["Si", 0.3333, 0.1751, 0.0001], ["Si", 0.5006, 0.5028, 0.0001], ["Si", 0.6631, 0.833, 0.9985], ["Si", 0.4991, 0.0003, 0.9964], ["Si", 0.6634, 0.333, 0.0004], ["Si", 0.8318, 0.6685, 0.0011], ["Si", 0.8297, 0.1692, 0.0015], ["C", 0.1627, 0.6661, 0.0132], ["C", 0.3349, 0.005, 0.0124], ["C", 0.1668, 0.1706, 0.0153], ["C", 0.3343, 0.5058, 0.0128], ["C", 0.4979, 0.8356, 0.0123], ["C", 0.5003, 0.3369, 0.0143], ["C", 0.6653, 0.6686, 0.0142], ["C", 0.8312, 0.0006, 0.0129], ["C", 0.6612, 0.1658, 0.0134], ["C", 0.832, 0.5, 0.0128], ["C", 0.9976, 0.8363, 0.0141], ["C", 0.9953, 0.3336, 0.016], ["Si", 0.1662, 0.6661, 0.0551], ["Si", 0.3346, 0.0012, 0.0549], ["Si", 0.1668, 0.167, 0.0562], ["Si", 0.3342, 0.502, 0.0551], ["Si", 0.4995, 0.8338, 0.0545], ["Si", 0.5, 0.3339, 0.0558], ["Si", 0.6661, 0.6671, 0.0556], ["Si", 0.8328, 0.9998, 0.0552], ["Si", 0.6649, 0.1659, 0.0553], ["Si", 0.8332, 0.4997, 0.0553], ["Si", 0.9994, 0.834, 0.0558], ["Si", 0.9991, 0.3334, 0.0565], ["C", 0.1667, 0.5, 0.0693], ["C", 0.3333, 0.8333, 0.0693], ["C", 0.1667, 1.0, 0.0693], ["C", 0.3333, 0.3333, 0.0693], ["C", 0.5, 0.6667, 0.0693], ["C", 0.5, 0.1667, 0.0693], ["C", 0.6667, 0.5, 0.0693], ["C", 0.8333, 0.8333, 0.0693], ["C", 0.6667, 1.0, 0.0693], ["C", 0.8333, 0.3333, 0.0693], ["C", 0.0, 0.6667, 0.0693], ["C", 0.0, 0.1667, 0.0693], ["Si", 0.1667, 0.5, 0.111], ["Si", 0.3333, 0.8333, 0.111], ["Si", 0.1667, 1.0, 0.111], ["Si", 0.3333, 0.3333, 0.111], ["Si", 0.5, 0.6667, 0.111], ["Si", 0.5, 0.1667, 0.111], ["Si", 0.6667, 0.5, 0.111], ["Si", 0.8333, 0.8333, 0.111], ["Si", 0.6667, 1.0, 0.111], ["Si", 0.8333, 0.3333, 0.111], ["Si", 0.0, 0.6667, 0.111], ["Si", 0.0, 0.1667, 0.111], ["C", 0.1667, 0.6667, 0.125], ["C", 0.3333, 0.0, 0.125], ["C", 0.1667, 0.1667, 0.125], ["C", 0.3333, 0.5, 0.125], ["C", 0.5, 0.8333, 0.125], ["C", 0.5, 0.3333, 0.125], ["C", 0.6667, 0.6667, 0.125], ["C", 0.8333, 0.0, 0.125], ["C", 0.6667, 0.1667, 0.125], ["C", 0.8333, 0.5, 0.125], ["C", 0.0, 0.8333, 0.125], ["C", 0.0, 0.3333, 0.125], ["Si", 0.1667, 0.6667, 0.1666], ["Si", 0.3333, 0.0, 0.1666], ["Si", 0.1667, 0.1667, 0.1666], ["Si", 0.3333, 0.5, 0.1666], ["Si", 0.5, 0.8333, 0.1666], ["Si", 0.5, 0.3333, 0.1666], ["Si", 0.6667, 0.6667, 0.1666], ["Si", 0.8333, 0.0, 0.1666], ["Si", 0.6667, 0.1667, 0.1666], ["Si", 0.8333, 0.5, 0.1666], ["Si", 0.0, 0.8333, 0.1666], ["Si", 0.0, 0.3333, 0.1666], ["C", 1.0, 0.5, 0.1803], ["C", 0.1667, 0.8333, 0.1803], ["C", 0.0, 0.0, 0.1803], ["C", 0.1667, 0.3333, 0.1803], ["C", 0.3333, 0.6667, 0.1803], ["C", 0.3333, 0.1667, 0.1803], ["C", 0.5, 0.5, 0.1803], ["C", 0.6667, 0.8333, 0.1803], ["C", 0.5, 1.0, 0.1803], ["C", 0.6667, 0.3333, 0.1803], ["C", 0.8333, 0.6667, 0.1803], ["C", 0.8333, 0.1667, 0.1803], ["Si", 1.0, 0.5, 0.2221], ["Si", 0.1667, 0.8333, 0.2221], ["Si", 0.0, 0.0, 0.2221], ["Si", 0.1667, 0.3333, 0.2221], ["Si", 0.3333, 0.6667, 0.2221], ["Si", 0.3333, 0.1667, 0.2221], ["Si", 0.5, 0.5, 0.2221], ["Si", 0.6667, 0.8333, 0.2221], ["Si", 0.5, 1.0, 0.2221], ["Si", 0.6667, 0.3333, 0.2221], ["Si", 0.8333, 0.6667, 0.2221], ["Si", 0.8333, 0.1667, 0.2221], ["C", 0.1667, 0.6667, 0.236], ["C", 0.3333, 0.0, 0.236], ["C", 0.1667, 0.1667, 0.236], ["C", 0.3333, 0.5, 0.236], ["C", 0.5, 0.8333, 0.236], ["C", 0.5, 0.3333, 0.236], ["C", 0.6667, 0.6667, 0.236], ["C", 0.8333, 0.0, 0.236], ["C", 0.6667, 0.1667, 0.236], ["C", 0.8333, 0.5, 0.236], ["C", 0.0, 0.8333, 0.236], ["C", 0.0, 0.3333, 0.236], ["H", 0.1667, 0.6667, 0.2596], ["H", 0.3333, 0.0, 0.2596], ["H", 0.1667, 0.1667, 0.2596], ["H", 0.3333, 0.5, 0.2596], ["H", 0.5, 0.8333, 0.2596], ["H", 0.5, 0.3333, 0.2596], ["H", 0.6667, 0.6667, 0.2596], ["H", 0.8333, 0.0, 0.2596], ["H", 0.6667, 0.1667, 0.2596], ["H", 0.8333, 0.5, 0.2596], ["H", 0.0, 0.8333, 0.2596], ["H", 0.0, 0.3333, 0.2596], ["O", 0.6682, 0.5316, 0.8206], ["Nb", 0.1923, 0.5039, 0.8246], ["Nb", 0.9786, 0.299, 0.9392], ["O", 0.0939, 0.68, 0.9136], ["Si", 0.111, 0.7351, 0.7834], ["O", 0.6465, 0.8107, 0.6397], ["O", 0.8076, 0.5453, 0.737], ["O", 0.0001, 0.9254, 0.7642], ["N", 0.761, 0.1459, 0.7014], ["Si", 0.1674, 0.1897, 0.9522], ["N", 0.958, 0.391, 0.7381], ["O", 0.1164, 0.2158, 0.9194], ["N", 0.6925, 0.3437, 0.6403], ["O", 0.1143, 0.707, 0.7481], ["O", 0.222, 0.1624, 0.7546], ["Nb", 0.9757, 0.0154, 0.9018], ["O", 0.9901, 0.0638, 0.7119], ["Nb", 0.2319, 0.5097, 0.6724], ["O", 0.9031, 0.6789, 0.8692], ["O", 0.0441, 0.0662, 0.8061], ["O", 0.9889, 0.9771, 0.6432], ["Nb", 0.9092, 0.1971, 0.7269], ["O", 0.9411, 0.6739, 0.7919], ["Nb", 0.6101, 0.3852, 0.7148], ["O", 0.4052, 0.3363, 0.7079], ["O", 0.1681, 0.3571, 0.6423], ["O", 0.0308, 0.0323, 0.9644], ["O", 0.7166, 0.9082, 0.8188], ["O", 0.4472, 0.9187, 0.8408], ["Nb", 0.5575, 0.8128, 0.8438], ["O", 0.1114, 0.5618, 0.8566], ["Si", 0.2985, 0.049, 0.8948], ["O", 0.6434, 0.5455, 0.6923], ["O", 0.7143, 0.7368, 0.7715], ["O", 0.9866, 0.514, 0.6397], ["O", 0.5688, 0.3832, 0.7541], ["Nb", 0.1725, 0.1666, 0.8403], ["O", 0.1626, 0.8462, 0.9658], ["O", 0.2062, 0.9142, 0.7902], ["N", 0.0371, 0.3595, 0.8029], ["O", 0.6162, 0.5057, 0.9122], ["Nb", 0.2591, 0.7981, 0.938], ["Nb", 0.9642, 0.9073, 0.6839], ["N", 0.2334, 0.3598, 0.8441], ["Nb", 0.6314, 0.0185, 0.9193], ["O", 0.5089, 0.5188, 0.64], ["Nb", 0.5145, 0.3388, 0.9375], ["Nb", 0.7022, 0.6964, 0.9392], ["O", 0.5209, 0.5042, 0.9632], ["O", 0.3124, 0.6471, 0.6405], ["O", 0.1435, 0.9917, 0.9113], ["O", 0.4211, 0.6147, 0.6903], ["Si", 0.8349, 0.4974, 0.6533], ["O", 0.8481, 0.0921, 0.9182], ["Nb", 0.3607, 0.0533, 0.6653], ["Nb", 0.2154, 0.2059, 0.7152], ["N", 0.144, 0.3263, 0.9657], ["Nb", 0.986, 0.5616, 0.7217], ["N", 0.6529, 0.1671, 0.8976], ["Nb", 0.8385, 0.241, 0.7981], ["Nb", 0.6821, 0.1788, 0.666], ["O", 0.2701, 0.0623, 0.8602], ["Nb", 0.5958, 0.6666, 0.6704], ["O", 0.8288, 0.8175, 0.9107], ["O", 0.4144, 0.2147, 0.9061], ["O", 0.8223, 0.4447, 0.6878], ["O", 0.8265, 0.6694, 0.9646], ["N", 0.3305, 0.2083, 0.962], ["O", 0.5772, 0.8798, 0.891], ["O", 0.5449, 0.2178, 0.8456], ["N", 0.5188, 0.1818, 0.6916], ["N", 0.5094, 0.0242, 0.6439], ["Nb", 0.9817, 0.559, 0.8829], ["O", 0.1487, 0.3381, 0.7046], ["O", 0.2004, 0.0473, 0.6916], ["O", 0.3483, 0.182, 0.6396], ["O", 0.8279, 0.6423, 0.6411], ["O", 0.1321, 0.5822, 0.691], ["O", 0.8196, 0.1779, 0.9655], ["O", 0.1874, 0.6633, 0.8016], ["O", 0.3622, 0.9455, 0.9064], ["Si", 0.6888, 0.2421, 0.8629], ["N", 0.7797, 0.376, 0.7894], ["N", 0.9955, 0.0609, 0.864], ["O", 0.5516, 0.0959, 0.7919], ["O", 0.4117, 0.6535, 0.8254], ["O", 0.4982, 0.9955, 0.9594], ["N", 0.6619, 0.8189, 0.9606], ["O", 0.7805, 0.2004, 0.8401], ["O", 0.7633, 0.8243, 0.6894], ["O", 0.8222, 0.1645, 0.6401], ["O", 0.6433, 0.3237, 0.9634], ["Nb", 0.6973, 0.5738, 0.8606], ["O", 0.9868, 0.7599, 0.6948], ["O", 0.9698, 0.3963, 0.9061], ["Si", 0.1549, 0.0415, 0.7823], ["Nb", 0.4235, 0.06, 0.8191], ["N", 0.6265, 0.6921, 0.8648], ["N", 0.3159, 0.6906, 0.9597], ["O", 0.299, 0.1518, 0.8065], ["O", 0.9892, 0.4617, 0.9637], ["Nb", 0.746, 0.5229, 0.7811], ["Nb", 0.8338, 0.919, 0.7817], ["N", 0.8291, 0.093, 0.7654], ["O", 0.2034, 0.8751, 0.6423], ["O", 0.776, 0.4159, 0.871]]}, "structure_after_r2scan": {"lattice_angstrom": [[9.228, 5.328, 0.0], [-9.228, 5.328, 0.0], [0.0, 0.0, 45.349]], "sites_fractional": [["Si", 0.0003, 0.5041, 0.603], ["Si", 0.1743, 0.8392, 0.6064], ["Si", 0.9986, 0.9946, 0.6065], ["Si", 0.1675, 0.3365, 0.6046], ["Si", 0.3326, 0.6644, 0.6043], ["Si", 0.3362, 0.1695, 0.6031], ["Si", 0.501, 0.5005, 0.604], ["Si", 0.6653, 0.8297, 0.6044], ["Si", 0.5032, 0.0019, 0.6047], ["Si", 0.6689, 0.3315, 0.6029], ["Si", 0.8317, 0.662, 0.6039], ["Si", 0.8339, 0.1662, 0.604], ["C", 0.1691, 0.6701, 0.591], ["C", 0.3368, 0.0027, 0.5902], ["C", 0.1647, 0.1655, 0.5922], ["C", 0.3344, 0.4994, 0.59], ["C", 0.4999, 0.8329, 0.5913], ["C", 0.5019, 0.3349, 0.5902], ["C", 0.6682, 0.666, 0.5902], ["C", 0.8343, 0.9981, 0.5916], ["C", 0.6679, 0.1649, 0.5895], ["C", 0.8333, 0.5002, 0.5888], ["C", 0.0014, 0.8309, 0.5922], ["C", 0.0006, 0.335, 0.5909], ["Si", 0.1671, 0.6678, 0.5491], ["Si", 0.3341, 0.0002, 0.5488], ["Si", 0.1657, 0.1661, 0.5495], ["Si", 0.3334, 0.4997, 0.5487], ["Si", 0.4998, 0.8335, 0.5492], ["Si", 0.5004, 0.3338, 0.5487], ["Si", 0.667, 0.6664, 0.5487], ["Si", 0.8335, 0.9994, 0.5494], ["Si", 0.6665, 0.166, 0.5485], ["Si", 0.8332, 0.5002, 0.5481], ["Si", 0.0003, 0.8326, 0.5496], ["Si", 0.9999, 0.3336, 0.549], ["C", 0.1667, 0.5, 0.535], ["C", 0.3333, 0.8333, 0.535], ["C", 0.1667, 1.0, 0.535], ["C", 0.3333, 0.3333, 0.535], ["C", 0.5, 0.6667, 0.535], ["C", 0.5, 0.1667, 0.535], ["C", 0.6667, 0.5, 0.535], ["C", 0.8333, 0.8333, 0.535], ["C", 0.6667, 1.0, 0.535], ["C", 0.8333, 0.3333, 0.535], ["C", 0.0, 0.6667, 0.535], ["C", 0.0, 0.1667, 0.535], ["Si", 0.1667, 0.5, 0.4933], ["Si", 0.3333, 0.8333, 0.4933], ["Si", 0.1667, 1.0, 0.4933], ["Si", 0.3333, 0.3333, 0.4933], ["Si", 0.5, 0.6667, 0.4933], ["Si", 0.5, 0.1667, 0.4933], ["Si", 0.6667, 0.5, 0.4933], ["Si", 0.8333, 0.8333, 0.4933], ["Si", 0.6667, 1.0, 0.4933], ["Si", 0.8333, 0.3333, 0.4933], ["Si", 0.0, 0.6667, 0.4933], ["Si", 0.0, 0.1667, 0.4933], ["C", 0.1667, 0.6667, 0.4793], ["C", 0.3333, 0.0, 0.4793], ["C", 0.1667, 0.1667, 0.4793], ["C", 0.3333, 0.5, 0.4793], ["C", 0.5, 0.8333, 0.4793], ["C", 0.5, 0.3333, 0.4793], ["C", 0.6667, 0.6667, 0.4793], ["C", 0.8333, 0.0, 0.4793], ["C", 0.6667, 0.1667, 0.4793], ["C", 0.8333, 0.5, 0.4793], ["C", 0.0, 0.8333, 0.4793], ["C", 0.0, 0.3333, 0.4793], ["Si", 0.1667, 0.6667, 0.4377], ["Si", 0.3333, 0.0, 0.4377], ["Si", 0.1667, 0.1667, 0.4377], ["Si", 0.3333, 0.5, 0.4377], ["Si", 0.5, 0.8333, 0.4377], ["Si", 0.5, 0.3333, 0.4377], ["Si", 0.6667, 0.6667, 0.4377], ["Si", 0.8333, 0.0, 0.4377], ["Si", 0.6667, 0.1667, 0.4377], ["Si", 0.8333, 0.5, 0.4377], ["Si", 0.0, 0.8333, 0.4377], ["Si", 0.0, 0.3333, 0.4377], ["C", 1.0, 0.5, 0.424], ["C", 0.1667, 0.8333, 0.424], ["C", 0.0, 0.0, 0.424], ["C", 0.1667, 0.3333, 0.424], ["C", 0.3333, 0.6667, 0.424], ["C", 0.3333, 0.1667, 0.424], ["C", 0.5, 0.5, 0.424], ["C", 0.6667, 0.8333, 0.424], ["C", 0.5, 1.0, 0.424], ["C", 0.6667, 0.3333, 0.424], ["C", 0.8333, 0.6667, 0.424], ["C", 0.8333, 0.1667, 0.424], ["Si", 1.0, 0.5, 0.3822], ["Si", 0.1667, 0.8333, 0.3822], ["Si", 0.0, 0.0, 0.3822], ["Si", 0.1667, 0.3333, 0.3822], ["Si", 0.3333, 0.6667, 0.3822], ["Si", 0.3333, 0.1667, 0.3822], ["Si", 0.5, 0.5, 0.3822], ["Si", 0.6667, 0.8333, 0.3822], ["Si", 0.5, 1.0, 0.3822], ["Si", 0.6667, 0.3333, 0.3822], ["Si", 0.8333, 0.6667, 0.3822], ["Si", 0.8333, 0.1667, 0.3822], ["C", 0.1667, 0.6667, 0.3683], ["C", 0.3333, 0.0, 0.3683], ["C", 0.1667, 0.1667, 0.3683], ["C", 0.3333, 0.5, 0.3683], ["C", 0.5, 0.8333, 0.3683], ["C", 0.5, 0.3333, 0.3683], ["C", 0.6667, 0.6667, 0.3683], ["C", 0.8333, 0.0, 0.3683], ["C", 0.6667, 0.1667, 0.3683], ["C", 0.8333, 0.5, 0.3683], ["C", 0.0, 0.8333, 0.3683], ["C", 0.0, 0.3333, 0.3683], ["H", 0.1667, 0.6667, 0.3447], ["H", 0.3333, 0.0, 0.3447], ["H", 0.1667, 0.1667, 0.3447], ["H", 0.3333, 0.5, 0.3447], ["H", 0.5, 0.8333, 0.3447], ["H", 0.5, 0.3333, 0.3447], ["H", 0.6667, 0.6667, 0.3447], ["H", 0.8333, 0.0, 0.3447], ["H", 0.6667, 0.1667, 0.3447], ["H", 0.8333, 0.5, 0.3447], ["H", 0.0, 0.8333, 0.3447], ["H", 0.0, 0.3333, 0.3447], ["Si", 0.9969, 0.4919, 0.9989], ["Si", 0.1637, 0.832, 0.0014], ["Si", 0.0029, 0.0035, 0.0005], ["Si", 0.1622, 0.3348, 0.0025], ["Si", 0.3312, 0.6684, 0.9974], ["Si", 0.3341, 0.172, 0.0001], ["Si", 0.5007, 0.4993, 0.9996], ["Si", 0.6643, 0.8314, 0.9987], ["Si", 0.4992, 0.9969, 0.9977], ["Si", 0.6638, 0.3304, 0.0007], ["Si", 0.8322, 0.6661, 0.0009], ["Si", 0.829, 0.1658, 0.0014], ["C", 0.1629, 0.6632, 0.0131], ["C", 0.3338, 0.0015, 0.0124], ["C", 0.1675, 0.1683, 0.0152], ["C", 0.3345, 0.5026, 0.0126], ["C", 0.4988, 0.8327, 0.0128], ["C", 0.5005, 0.3345, 0.0143], ["C", 0.6653, 0.6659, 0.0139], ["C", 0.8324, 0.9989, 0.013], ["C", 0.6617, 0.1638, 0.0138], ["C", 0.8325, 0.4982, 0.0128], ["C", 0.9981, 0.8339, 0.0139], ["C", 0.9953, 0.3309, 0.0157], ["Si", 0.1659, 0.6654, 0.055], ["Si", 0.3342, 0.0007, 0.0549], ["Si", 0.1669, 0.1667, 0.0561], ["Si", 0.3343, 0.5014, 0.055], ["Si", 0.4996, 0.8331, 0.0547], ["Si", 0.4999, 0.3336, 0.0557], ["Si", 0.6659, 0.6664, 0.0555], ["Si", 0.833, 0.9995, 0.0552], ["Si", 0.6651, 0.1656, 0.0555], ["Si", 0.8334, 0.4994, 0.0552], ["Si", 0.9994, 0.8335, 0.0557], ["Si", 0.999, 0.333, 0.0563], ["C", 0.1667, 0.5, 0.0693], ["C", 0.3333, 0.8333, 0.0693], ["C", 0.1667, 1.0, 0.0693], ["C", 0.3333, 0.3333, 0.0693], ["C", 0.5, 0.6667, 0.0693], ["C", 0.5, 0.1667, 0.0693], ["C", 0.6667, 0.5, 0.0693], ["C", 0.8333, 0.8333, 0.0693], ["C", 0.6667, 1.0, 0.0693], ["C", 0.8333, 0.3333, 0.0693], ["C", 0.0, 0.6667, 0.0693], ["C", 0.0, 0.1667, 0.0693], ["Si", 0.1667, 0.5, 0.111], ["Si", 0.3333, 0.8333, 0.111], ["Si", 0.1667, 1.0, 0.111], ["Si", 0.3333, 0.3333, 0.111], ["Si", 0.5, 0.6667, 0.111], ["Si", 0.5, 0.1667, 0.111], ["Si", 0.6667, 0.5, 0.111], ["Si", 0.8333, 0.8333, 0.111], ["Si", 0.6667, 1.0, 0.111], ["Si", 0.8333, 0.3333, 0.111], ["Si", 0.0, 0.6667, 0.111], ["Si", 0.0, 0.1667, 0.111], ["C", 0.1667, 0.6667, 0.125], ["C", 0.3333, 0.0, 0.125], ["C", 0.1667, 0.1667, 0.125], ["C", 0.3333, 0.5, 0.125], ["C", 0.5, 0.8333, 0.125], ["C", 0.5, 0.3333, 0.125], ["C", 0.6667, 0.6667, 0.125], ["C", 0.8333, 0.0, 0.125], ["C", 0.6667, 0.1667, 0.125], ["C", 0.8333, 0.5, 0.125], ["C", 0.0, 0.8333, 0.125], ["C", 0.0, 0.3333, 0.125], ["Si", 0.1667, 0.6667, 0.1666], ["Si", 0.3333, 0.0, 0.1666], ["Si", 0.1667, 0.1667, 0.1666], ["Si", 0.3333, 0.5, 0.1666], ["Si", 0.5, 0.8333, 0.1666], ["Si", 0.5, 0.3333, 0.1666], ["Si", 0.6667, 0.6667, 0.1666], ["Si", 0.8333, 0.0, 0.1666], ["Si", 0.6667, 0.1667, 0.1666], ["Si", 0.8333, 0.5, 0.1666], ["Si", 0.0, 0.8333, 0.1666], ["Si", 0.0, 0.3333, 0.1666], ["C", 1.0, 0.5, 0.1803], ["C", 0.1667, 0.8333, 0.1803], ["C", 0.0, 0.0, 0.1803], ["C", 0.1667, 0.3333, 0.1803], ["C", 0.3333, 0.6667, 0.1803], ["C", 0.3333, 0.1667, 0.1803], ["C", 0.5, 0.5, 0.1803], ["C", 0.6667, 0.8333, 0.1803], ["C", 0.5, 1.0, 0.1803], ["C", 0.6667, 0.3333, 0.1803], ["C", 0.8333, 0.6667, 0.1803], ["C", 0.8333, 0.1667, 0.1803], ["Si", 1.0, 0.5, 0.2221], ["Si", 0.1667, 0.8333, 0.2221], ["Si", 0.0, 0.0, 0.2221], ["Si", 0.1667, 0.3333, 0.2221], ["Si", 0.3333, 0.6667, 0.2221], ["Si", 0.3333, 0.1667, 0.2221], ["Si", 0.5, 0.5, 0.2221], ["Si", 0.6667, 0.8333, 0.2221], ["Si", 0.5, 1.0, 0.2221], ["Si", 0.6667, 0.3333, 0.2221], ["Si", 0.8333, 0.6667, 0.2221], ["Si", 0.8333, 0.1667, 0.2221], ["C", 0.1667, 0.6667, 0.236], ["C", 0.3333, 0.0, 0.236], ["C", 0.1667, 0.1667, 0.236], ["C", 0.3333, 0.5, 0.236], ["C", 0.5, 0.8333, 0.236], ["C", 0.5, 0.3333, 0.236], ["C", 0.6667, 0.6667, 0.236], ["C", 0.8333, 0.0, 0.236], ["C", 0.6667, 0.1667, 0.236], ["C", 0.8333, 0.5, 0.236], ["C", 0.0, 0.8333, 0.236], ["C", 0.0, 0.3333, 0.236], ["H", 0.1667, 0.6667, 0.2596], ["H", 0.3333, 0.0, 0.2596], ["H", 0.1667, 0.1667, 0.2596], ["H", 0.3333, 0.5, 0.2596], ["H", 0.5, 0.8333, 0.2596], ["H", 0.5, 0.3333, 0.2596], ["H", 0.6667, 0.6667, 0.2596], ["H", 0.8333, 0.0, 0.2596], ["H", 0.6667, 0.1667, 0.2596], ["H", 0.8333, 0.5, 0.2596], ["H", 0.0, 0.8333, 0.2596], ["H", 0.0, 0.3333, 0.2596], ["O", 0.6822, 0.5011, 0.8248], ["Nb", 0.1731, 0.4531, 0.8215], ["Nb", 0.9811, 0.2931, 0.9394], ["O", 0.1208, 0.6721, 0.9106], ["Si", 0.1141, 0.6887, 0.7799], ["O", 0.6533, 0.8057, 0.64], ["O", 0.8147, 0.4823, 0.7393], ["O", 0.9825, 0.882, 0.763], ["N", 0.737, 0.121, 0.7031], ["Si", 0.1703, 0.1837, 0.9518], ["N", 0.9887, 0.3471, 0.7358], ["O", 0.1208, 0.21, 0.9191], ["N", 0.6935, 0.339, 0.64], ["O", 0.1152, 0.6652, 0.7444], ["O", 0.2015, 0.1245, 0.7576], ["Nb", 0.976, 0.0076, 0.9026], ["O", 0.9933, 0.0659, 0.7114], ["Nb", 0.255, 0.5004, 0.6707], ["O", 0.9153, 0.6676, 0.8699], ["O", 0.0286, 0.9996, 0.8079], ["O", 0.9921, 0.9744, 0.6429], ["Nb", 0.8775, 0.1427, 0.7296], ["O", 0.948, 0.6208, 0.7912], ["Nb", 0.6223, 0.3725, 0.717], ["O", 0.4147, 0.3058, 0.7182], ["O", 0.1705, 0.3537, 0.6406], ["O", 0.0339, 0.0273, 0.9645], ["O", 0.7137, 0.9057, 0.82], ["O", 0.4232, 0.8934, 0.8478], ["Nb", 0.5597, 0.8043, 0.8479], ["O", 0.1095, 0.5359, 0.8528], ["Si", 0.2985, 0.0444, 0.8964], ["O", 0.6458, 0.5235, 0.694], ["O", 0.7086, 0.6937, 0.778], ["O", 0.9866, 0.52, 0.6388], ["O", 0.581, 0.3801, 0.7587], ["Nb", 0.1665, 0.1393, 0.8387], ["O", 0.1612, 0.8344, 0.9652], ["O", 0.196, 0.8648, 0.7861], ["N", 0.0044, 0.2929, 0.8106], ["O", 0.6232, 0.4984, 0.9112], ["Nb", 0.2657, 0.7919, 0.9383], ["Nb", 0.9784, 0.9034, 0.6828], ["N", 0.257, 0.3374, 0.8378], ["Nb", 0.638, 0.0145, 0.9247], ["O", 0.5048, 0.5113, 0.6403], ["Nb", 0.5183, 0.3309, 0.9371], ["Nb", 0.7001, 0.6921, 0.9397], ["O", 0.522, 0.4985, 0.9624], ["O", 0.3217, 0.6473, 0.64], ["O", 0.1434, 0.9853, 0.9127], ["O", 0.4476, 0.6274, 0.6892], ["Si", 0.8338, 0.4917, 0.6532], ["O", 0.8544, 0.0879, 0.9189], ["Nb", 0.3655, 0.0492, 0.6645], ["Nb", 0.2211, 0.1929, 0.7185], ["N", 0.1444, 0.3185, 0.9654], ["Nb", 0.9921, 0.5085, 0.7203], ["N", 0.6556, 0.1727, 0.9056], ["Nb", 0.7938, 0.165, 0.8048], ["Nb", 0.686, 0.1726, 0.6662], ["O", 0.267, 0.0458, 0.8615], ["Nb", 0.6136, 0.6618, 0.6701], ["O", 0.8282, 0.8085, 0.9111], ["O", 0.4076, 0.2149, 0.9055], ["O", 0.8287, 0.4272, 0.6868], ["O", 0.8269, 0.6666, 0.9644], ["N", 0.334, 0.2034, 0.9618], ["O", 0.5824, 0.8773, 0.8958], ["O", 0.5453, 0.1999, 0.8515], ["N", 0.5205, 0.1821, 0.69], ["N", 0.5124, 0.0212, 0.6435], ["Nb", 0.9968, 0.5476, 0.8812], ["O", 0.2102, 0.3448, 0.6988], ["O", 0.2057, 0.0405, 0.6933], ["O", 0.348, 0.1777, 0.6395], ["O", 0.8158, 0.633, 0.6415], ["O", 0.132, 0.5488, 0.6884], ["O", 0.8154, 0.169, 0.9653], ["O", 0.1944, 0.6082, 0.7944], ["O", 0.3674, 0.9482, 0.9083], ["Si", 0.6896, 0.2258, 0.8695], ["N", 0.7675, 0.3178, 0.7926], ["N", 0.9986, 0.0556, 0.8647], ["O", 0.5539, 0.0568, 0.8001], ["O", 0.4156, 0.6495, 0.832], ["O", 0.4984, 0.9878, 0.9609], ["N", 0.6658, 0.8199, 0.9606], ["O", 0.7604, 0.1549, 0.8485], ["O", 0.7761, 0.8154, 0.6901], ["O", 0.8249, 0.1619, 0.6401], ["O", 0.6454, 0.3195, 0.9639], ["Nb", 0.707, 0.5627, 0.8645], ["O", 0.9928, 0.7515, 0.6911], ["O", 0.9874, 0.3887, 0.9052], ["Si", 0.1399, 0.9877, 0.782], ["Nb", 0.4226, 0.04, 0.8264], ["N", 0.648, 0.6921, 0.8642], ["N", 0.3222, 0.684, 0.9597], ["O", 0.2852, 0.0974, 0.8072], ["O", 0.9883, 0.455, 0.9635], ["Nb", 0.7446, 0.4764, 0.7855], ["Nb", 0.8264, 0.8794, 0.7848], ["N", 0.8071, 0.047, 0.7684], ["O", 0.2036, 0.8727, 0.6418], ["O", 0.7896, 0.4024, 0.8722]]}, "definitions": "The barrier for holes is the channel's valence edge less the insulator's, and that for electrons is the insulator's conduction edge less the channel's. By our own rule, the glass's valence edge passes over one filled level for every 20 anions, which in oxides usually puts it 0.2 to 0.7 eV under the highest, and with nitrogen can put it further. Its conduction edge passes over up to as many empty levels that are spread over fewer than ten atoms.", "run_times": ["r²SCAN and HSE06 on the channel's crystal (8 atoms): 8 s on 16 vCPUs (Intel Xeon).", "melt, quench and vibrations of the glass with PET-MAD, 6 runs (108 atoms): 2,073 to 2,268 s each on 4 vCPUs (AMD EPYC).", "r²SCAN relaxation of the glass in the DFT code, 6 runs (108 atoms): 486 to 886 s each on 16 vCPUs (AMD EPYC, Intel Xeon).", "levels of the glass in the DFT code, once with HSE06 and twice with dielectric-dependent PBE0, 6 runs (108 atoms): 306 to 888 s each on 16 vCPUs (AMD EPYC, Intel Xeon).", "melt and quench of the insulator on the channel with PET-MAD, 10 runs (274 atoms): 1,132 to 3,051 s each on 16 vCPUs (AMD EPYC).", "r²SCAN relaxation of the stack in the DFT code, 10 runs (370 atoms): 213 to 653 s each on 16 vCPUs (AMD EPYC, Intel Xeon)."]}